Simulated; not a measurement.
{"formula": "MgO", "space_group": "Fm-3m", "property": "elastic stiffness", "method": {"name": "r²SCAN, from the stresses under strains of about 1% with the atoms relaxed, at 0 K", "program": "dft", "known_error": "In our tests of r²SCAN on semiconductors and insulators without moments, the bulk modulus was typically 6% from the measured one (167 crystals), and the shear modulus 4%, mostly too high (57)."}, "notes": ["The constants are the independent ones, in Voigt's notation.", "The first three moduli are a polycrystal's, as Hill's means of Reuss's and Voigt's bounds, and they give the sound speeds and the Debye temperature. The hydrostatic bulk modulus is a single crystal's, in the limit of zero pressure. The minimum conductivity is Cahill's estimate of what vibrations alone would carry in the same solid fully disordered, at high temperature, and isn't the crystal's.", "An elastically stable crystal can still have unstable vibrations.", "The remaining notes are on the crystal's structure and ground state.", "The gap in r²SCAN is typically 20 to 30% too narrow, by our tests."], "caution": "The crystal's structure or ground state is in some doubt; see the notes after the results.", "structure": {"cell": {"a": 4.204}, "sites": [["Mg", "4a", 0, 0, 0], ["O", "4b", 0.5, 0.5, 0.5]], "relaxed_in": "r²SCAN", "starting_structure": "a measured one from the Crystallography Open Database"}, "values": {"bulk_modulus_GPa": 167, "shear_modulus_GPa": 135, "young_modulus_GPa": 319, "poisson_ratio": 0.18, "elastically_stable": true, "elastic_constants_GPa": {"C11": 311, "C12": 94.7, "C44": 157}, "density_g_per_cm3": 3.6, "hydrostatic_bulk_modulus_GPa": 167, "bulk_modulus_bounds_GPa": [167, 167], "shear_modulus_bounds_GPa": [133, 137], "universal_anisotropy_index": 0.17, "bulk_over_shear_modulus": 1.24, "young_moduli_along_x_y_z_GPa": [267, 267, 267], "linear_compressibilities_along_x_y_z_per_TPa": [2.0, 2.0, 2.0], "longitudinal_sound_speed_km_per_s": 9.82, "transverse_sound_speed_km_per_s": 6.13, "mean_sound_speed_km_per_s": 6.75, "debye_temperature_K": 956, "minimum_lattice_thermal_conductivity_W_per_m_K": 2.8}, "measured": ["The measured bulk modulus is 163.1 GPa (quoted by Wang et al., arXiv:2210.01367, 2022).", "The measured isotropic shear modulus is 130.2 GPa (quoted by Wang et al., arXiv:2210.01367, 2022).", "The measured isotropic Young's modulus is 310 GPa, at room temperature, on a single crystal (quoted by Hoque et al., arXiv:2312.02534, 2023).", "The measured isotropic Poisson's ratio is 0.185, by rectangular parallelepiped resonance, on a single crystal (quoted by Toher et al., arXiv:1611.05714, 2016).", "The measured hardness is 6.79 GPa (Combes et al., Journal of the Optical Society of America, 1951).", "The measured longitudinal speed of sound is 9.71 km/s, from the elastic constants, on a single crystal (quoted by Kieffer, Reviews of Geophysics and Space Physics, 1979).", "The measured transverse speed of sound is 6.05 km/s, from the elastic constants, on a single crystal (quoted by Kieffer, Reviews of Geophysics and Space Physics, 1979).", "The measured Debye temperature is 942 K, from the elastic constants (assessed by Kieffer, Reviews of Geophysics and Space Physics, 1979).", "The measured elastic constants are C₁₁ = 297.1 GPa and C₁₂ = 95.4 GPa (quoted by Wang et al., arXiv:2210.01367, 2022).", "The measured elastic constant C₄₄ is 155.8 GPa, by ultrasonic interferometry, on a single crystal (quoted by Jacobsen et al., Proceedings of the National Academy of Sciences of the United States of America, 2004).", "Crystals usually soften as they warm, so a modulus that is measured at room temperature tends to lie below the true one at 0 K.", "A hardness depends on the load, and on the sample's defects and grain size.", "Measured: C11 299 GPa (rock salt, single crystal, 300 K, rectangular parallelepiped resonance).", "Measured: C11 297.8 GPa (periclase, single crystal, 298 K).", "Measured: C11 291 GPa (single crystal).", "Measured: C12 95.36 GPa (single crystal, 298 K).", "Measured: C12 95.36 GPa.", "Measured: C12 95.1 GPa (293 K).", "Measured: C44 154.6 GPa (rock-salt, single crystal, 293 K).", "Measured: C44 148 GPa (single crystal, 293 K, ultrasonic).", "Measured: C44 154 GPa (rock-salt).", "Measured: Debye temperature 940 K (periclase, approximate value).", "Measured: Debye temperature 945 K (300 K, from elastic constants).", "Measured: Debye temperature 950 K (from elastic constants, approximate value).", "Measured: Poisson's ratio 0.18 (298 K).", "Measured: Poisson's ratio 0.18 (295 K, Voigt-Reuss-Hill average of measured elastic constants).", "Measured: Young's modulus 315 GPa (ceramic, 298 K, typical value).", "Measured: bulk modulus 163 GPa (periclase, adiabatic).", "Measured: bulk modulus 163 GPa (300 K, adiabatic).", "Measured: bulk modulus 160.3 GPa (periclase).", "Measured: density 3.6 g/cm³ (periclase, specific gravity).", "Measured: density 3.584 g/cm³ (X-ray diffraction).", "Measured: density 3.58 g/cm³ (periclase, 298 K).", "Measured: longitudinal speed of sound 9.32 km/s (293 K).", "Measured: longitudinal speed of sound 9.692 km/s (periclase, 298 K, isotropic average from single crystal, ultrasonic interferometry).", "Measured: longitudinal speed of sound 9.71 km/s (298 K).", "Measured: shear modulus 130.8 GPa.", "Measured: shear modulus 128 GPa.", "Measured: transverse speed of sound 6.05 km/s (periclase, 298 K, isotropic aggregate (VRH)).", "Measured: transverse speed of sound 6.046 km/s (rock salt, 298 K, Hill average from single-crystal constants, ultrasonic pulse)."], "ground_state": {"method": "r²SCAN", "program": "dft", "energy_above_hull_meV_per_atom": 0, "magnetic_order": "none"}, "notes_on_the_results": {"notes": ["The remaining notes are on the crystal's structure and ground state.", "Learned potentials relaxed some other structures of this formula and put them higher, and DFT didn't calculate them, so one may still be lower."]}, "run_times": {"this_property": ["r²SCAN relaxation in a fixed cell for the elastic constants, 2 runs (2 atoms, 10×10×10 k-mesh, 1 step): 2 to 7 s each on 4 vCPUs (Intel Xeon)."]}}